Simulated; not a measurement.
{"formula": "YbAl3(BO3)4", "space_group": "R32", "property": "orbital make-up of the electronic states", "method": {"name": "r²SCAN, with Löwdin's projections of the states", "program": "our DFT code", "known_error": "In our tests on 61 crystals, our DFT code and VASP agreed within 0.05 eV on a centre and 1 point on a share nine times in ten, but another choice of orbitals often changes a share by 10 to 60% of itself, and typically moves a centre by 0.1 eV, or by 0.3 for an early metal's d and 0.7 for a metal's p."}, "notes": ["Our DFT code projects the states on free atoms' orbitals, made orthogonal by Löwdin's method, and our own script averages over energy, so counts and shares are approximate.", "A shell's centre is the mean energy of the middle 80% of its filled states, over all its element's atoms, and its marks are the means around their 10% and 90% points. Its count includes its share of the bonds, so a formally empty shell has one too.", "What a shell has below the lowest energy that is counted, as in the 2s bands of N, O and F, is left out, so its count can be short.", "Energies are from the valence-band top, and states are counted down to −12 eV. A shell may have gaps between its marks, so its centre is a mean and needn't be a level. Weight in a distant band can pull a mark far out, and the centre too.", "The shares of the highest filled and the lowest empty state are means over any states that are degenerate with them. Those within 0.3 eV can differ, since a flatter band nearby can outweigh that state.", "The rest of the states lies in shells that aren't named, such as most elements' outer s, or in no orbital, as between the atoms. Most metals' empty p shells aren't projected on, so their neighbours' counts and shares take in part of that weight.", "The d shell of Yb is wide enough to take in part of the neighbours' states, so its weight in the filled states can be too high.", "These states are calculated without spin–orbit coupling, which would split Yb 4f.", "The remaining notes are on the crystal's structure and ground state.", "r²SCAN binds trivalent Yb too weakly, by about 0.6 eV for each Yb atom beyond its usual error, and divalent YbCl₂ by 0.4, in our tests against measurement. It also puts Yb's filled 4f levels too high, which narrows the gap of a compound of divalent Yb or closes it.", "Beside the open 4f shell of trivalent Ce, Eu or Yb, the gap in r²SCAN usually opens at the 4f levels, and was 4 to 8 times too narrow in our tests on five oxides.", "r²SCAN can choose the wrong magnetic order, or give one to a crystal that really has none."], "caution": "The crystal's structure or ground state is in some doubt; see the notes after the results.", "structure": {"cell": {"a": 9.268, "c": 7.198}, "sites": [["Yb", "3a", 0, 0, 0], ["Al", "9d", 0.4443, 0, 0], ["B", "3b", 0, 0, 0.5], ["B", "9e", 0.5565, 0, 0.5], ["O", "9e", 0.1488, 0, 0.5], ["O", "9e", 0.4083, 0, 0.5], ["O", "18f", 0.033, 0.8168, 0.1866]], "relaxed_in": "r²SCAN", "starting_structure": "a measured one from the Crystallography Open Database"}, "values": {"filled_shells": {"Yb 5d": {"electrons_per_atom": 1.0, "centre_eV": -3.32, "lower_mark_eV": -6.3, "upper_mark_eV": -1.2}, "Yb 4f": {"electrons_per_atom": 13.0, "centre_eV": -1.75, "lower_mark_eV": -2.7, "upper_mark_eV": -0.7}, "Al 3p": {"electrons_per_atom": 0.7, "centre_eV": -4.51, "lower_mark_eV": -7.1, "upper_mark_eV": -1.8}, "B 2p": {"electrons_per_atom": 1.0, "centre_eV": -4.78, "lower_mark_eV": -6.6, "upper_mark_eV": -2.4}, "O 2p": {"electrons_per_atom": 5.0, "centre_eV": -3.02, "lower_mark_eV": -6.5, "upper_mark_eV": -0.6}}, "shares_within_0.3_eV_of_the_valence_band_top_percent": {"O 2p": 94, "Yb 4f": 2, "B 2p": 1, "Yb 5d": 1, "Al 3p": 1, "the rest": 1}, "shares_within_0.3_eV_of_the_conduction_band_bottom_percent": {"Yb 4f": 92, "O 2p": 7, "the rest": 1}, "shares_of_the_highest_filled_state_percent": {"O 2p": 92, "Yb 4f": 5, "B 2p": 1, "Yb 5d": 1, "the rest": 1}, "shares_of_the_lowest_empty_state_percent": {"Yb 4f": 96, "O 2p": 3, "the rest": 1}, "other_spins_edge_below_the_valence_band_top_eV": 0.04, "other_spins_edge_above_the_conduction_band_bottom_eV": 6.04, "top_and_bottom_have_opposite_spins": false}, "ground_state": {"method": "r²SCAN", "program": "our DFT code", "energy_above_hull_meV_per_atom": 0, "magnetic_order": "ferromagnetic", "kind_of_order_is_decided_in_this_method": false}, "notes_on_the_results": {"notes": ["The remaining notes are on the crystal's structure and ground state.", "The magnetic order is undecided, since the lowest states are too close to rank with confidence.", "A distortion to a lower symmetry strains the crystal by up to 0.5% and shifts atoms by up to 0.05 Å, which is averaged out in the structure that is given."]}, "run_times": {"this_property": ["Our DFT code, r²SCAN single point with density of states (40 atoms, 120 k-points, 594-point k-mesh for the density of states, spin-polarised): 8.0 min on 16 vCPUs (AMD EPYC)."]}}